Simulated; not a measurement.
{"formula": "VPt", "space_group": "Pmma", "property": "orbital make-up of the electronic states", "method": {"name": "r²SCAN, with Löwdin's projections of the states", "program": "our DFT code", "known_error": "In our tests on 61 crystals, our DFT code and VASP agreed within 0.05 eV on a centre and 1 point on a share nine times in ten, but another choice of orbitals often changes a share by 10 to 60% of itself, and typically moves a centre by 0.1 eV, or by 0.3 for an early metal's d and 0.7 for a metal's p."}, "notes": ["Our DFT code projects the states on free atoms' orbitals, made orthogonal by Löwdin's method, and our own script averages over energy, so counts and shares are approximate.", "A shell's centre is the mean energy of the middle 80% of its filled states, over all its element's atoms, and its marks are the means around their 10% and 90% points. Its count includes its share of the bonds, so a formally empty shell has one too.", "Energies are from the Fermi level, and states are counted down to −12 eV, or −17 for V 3d. A shell may have gaps between its marks, so its centre is a mean and needn't be a level. Weight in a distant band can pull a mark far out, and the centre too.", "Densities of states are of both spins, and are converged to about 5%, except beside narrow peaks and in dips. Those at the Fermi level are averaged over about 0.1 eV, so beside a steep edge they take in its tail.", "The rest of the states lies in shells that aren't named, such as most elements' outer s, or in no orbital, as between the atoms. Most metals' empty p shells aren't projected on, so their neighbours' counts and shares take in part of that weight.", "These states are calculated without spin–orbit coupling, which would split Pt 5d.", "The remaining notes are on the crystal's structure and ground state.", "r²SCAN can give a metal moments that are too large, or that the real one lacks, and can choose the wrong order."], "values": {"filled_shells": {"V 3d": {"electrons_per_atom": 3.9, "centre_eV": -1.94, "lower_mark_eV": -5.3, "upper_mark_eV": -0.4}, "Pt 5d": {"electrons_per_atom": 8.9, "centre_eV": -4.17, "lower_mark_eV": -6.0, "upper_mark_eV": -1.9}}, "states_at_the_fermi_level_per_eV_per_atom": 0.48, "mean_states_per_eV_per_atom_in_ranges_from_the_fermi_level": {"−1.5 to 0 eV": 0.99, "−0.3 to 0 eV": 0.62, "0 to 0.3 eV": 0.48, "0 to 1.5 eV": 0.95}, "shares_at_the_fermi_level_percent": {"V 3d": 67, "Pt 5d": 16, "the rest": 17}, "states_at_the_fermi_level_per_eV_per_atom_of_its_element": {"V 3d": 0.64, "Pt 5d": 0.15}}, "structure": {"cell": {"a": 4.455, "b": 2.699, "c": 4.77}, "sites": [["V", "2e", 0.25, 0, 0.1724], ["Pt", "2f", 0.25, 0.5, 0.6766]], "relaxed_in": "r²SCAN", "starting_structure": "a calculated one from the Materials Project"}, "ground_state": {"method": "r²SCAN", "program": "our DFT code", "energy_above_hull_meV_per_atom": 0, "magnetic_order": "antiferromagnetic"}, "notes_on_the_results": {"notes": ["Within 1.5 eV of the Fermi level the density of states, per eV and atom and averaged over about 0.1 eV, is highest (1.78) at +1.20 eV. Within 1.5 eV of the Fermi level it is lowest (0.46) at +0.05 eV."]}, "run_times": {"this_property": ["Our DFT code, r²SCAN single point with density of states (8 atoms, 8×8×8 k-mesh, 2,940-point k-mesh for the density of states, spin-polarised): 21 s on 16 vCPUs (AMD EPYC)."]}}